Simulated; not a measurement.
{"formula": "KHC4O4F2", "space_group": "Pbcm", "property": "band gap under pressure", "method": {"name": "r²SCAN+rVV10, from cells of slightly less and more volume with the shape and atoms relaxed, at 0 K", "program": "dft", "known_error": "In our tests of r²SCAN on nine mostly stiff crystals without moments, the gap's dE/d ln V was on average 1.0 eV from the measured one and its dE/dP 7 meV per GPa, though a soft crystal's error per GPa can be many times that."}, "notes": ["The remaining notes are on the crystal's structure and ground state.", "The gap in r²SCAN+rVV10 is typically 20 to 30% too narrow, by our tests."], "values": {"gap_slope_with_pressure_meV_per_GPa": -79.0, "gap_slope_with_log_volume_eV": 1.94, "least_direct_gap_slope_with_log_volume_eV": 1.81, "hydrostatic_bulk_modulus_GPa": 24.5}, "structure": {"cell": {"a": 4.547, "b": 8.014, "c": 15.363}, "sites": [["K", "4c", 0.21, 0.25, 0], ["H", "4d", 0.4446, 0.185, 0.25], ["C", "8e", 0.1492, 0.5023, 0.2063], ["C", "8e", 0.3375, 0.5943, 0.1428], ["O", "8e", 0.2785, 0.5788, 0.065], ["O", "8e", 0.4508, 0.1842, 0.1722], ["F", "8e", 0.0504, 0.5949, 0.6673]], "relaxed_in": "r²SCAN+rVV10", "starting_structure": "a measured one from the Crystallography Open Database"}, "ground_state": {"method": "r²SCAN+rVV10", "program": "dft", "energy_above_hull_meV_per_atom": 270, "band_gap_eV": 3.36, "magnetic_order": "none"}, "notes_on_the_results": {"notes": ["With 2% less and more volume (steps of 0.02 in ln V), and the shape and atoms relaxed, the pressure changes by +0.52 and −0.46 GPa, which is a bulk modulus of 24.5 GPa. Each 1% of volume changes a by 0.38%, b by 0.35% and c by 0.27%.", "The r²SCAN+rVV10 gap changes by −39 meV when squeezed and by +38 meV when stretched, so dE/d ln V is 1.94 eV and dE/dP is −79.0 meV per GPa.", "The least direct gap changes by −37 meV when squeezed and by +35 meV when stretched, so its dE/d ln V is 1.81 eV and its dE/dP is −73.7 meV per GPa."]}, "run_times": {"this_property": ["r²SCAN+rVV10 relaxation in a fixed cell, 8 runs (48 atoms, 72 k-points): from 17 s (2 steps) to 40 s (7 steps) on 16 vCPUs (AMD EPYC), summing to 3.5 min.", "r²SCAN+rVV10 single point with band energies, 3 runs (48 atoms, 16 k-points, bands at 46 k-points): 21 to 32 s each on 16 vCPUs, summing to 82 s.", "Together these used 77 vCPU-minutes."]}}